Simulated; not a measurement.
{"formula": "K2LiBP2O8", "space_group": "P2_1/c", "property": "refractive index and optical absorption", "method": {"name": "r²SCAN by independent particles, moved to HSE06's gap, without excitons, local fields, phonons or spin–orbit coupling", "program": "dft", "known_error": "In our tests on 54 crystals with direct gaps over 1.2 eV, it missed the refractive index measured below the gap by 3% on average, while Abbe numbers were about a quarter too high, and absorption near the edge was often only half the measured."}, "notes": ["The onsets share the error of HSE06's gap. In our tests on 19 crystals other than halides to which it gave over 6 eV, HSE06 missed the measured gap, mostly an edge of absorption, by 0.65 eV on average, and was usually too narrow.", "The remaining notes are on the crystal's structure and ground state.", "The gap in r²SCAN is typically 20 to 30% too narrow, by our tests."], "structure": {"cell": {"a": 8.344, "b": 8.8, "c": 12.331, "beta": 127.24}, "sites": [["K", "4e", 0.062, 0.2231, 0.0879], ["K", "4e", 0.2745, 0.7245, 0.3213], ["Li", "4e", 0.1912, 0.0834, 0.8811], ["B", "4e", 0.4656, 0.5864, 0.1249], ["P", "4e", 0.2074, 0.077, 0.3914], ["P", "4e", 0.4714, 0.6057, 0.6713], ["O", "4e", 0.0647, 0.0069, 0.2525], ["O", "4e", 0.1275, 0.2177, 0.4135], ["O", "4e", 0.2618, 0.5499, 0], ["O", "4e", 0.2956, 0.5569, 0.53], ["O", "4e", 0.3234, 0.0714, 0.7904], ["O", "4e", 0.41, 0.1259, 0.4187], ["O", "4e", 0.4459, 0.5404, 0.7794], ["O", "4e", 0.4498, 0.7187, 0.1905]], "relaxed_in": "r²SCAN", "starting_structure": "a calculated one from the Materials Project"}, "values": {"refractive_index_at_long_wavelengths": 1.54, "electronic_permittivity": 2.38, "refractive_index_at_589_nm": 1.55, "birefringence_at_long_wavelengths": 0.006, "birefringence_at_589_nm": 0.006, "abbe_number": 89, "onset_of_direct_absorption_at_1_per_μm_eV": 8.19, "onset_above_band_gap_eV": 0.84, "onset_of_direct_absorption_at_10_per_μm_eV": 9.19, "direct_absorption_at_589_nm_per_μm": 0, "efficiency_of_an_ideal_solar_cell_0.5_μm_thick_by_direct_absorption_percent": 0.0}, "ground_state": {"method": "r²SCAN", "program": "dft", "energy_above_hull_meV_per_atom": 0, "magnetic_order": "none"}, "notes_on_the_results": {"notes": ["Every transition is moved up by 1.13 eV, which makes the least direct gap 7.37 eV, as in HSE06. That is also its band gap, to within 0.02 eV.", "The transition across r²SCAN's least direct gap, at Γ, is weak: its Kane energy 2|p|²/m is 0.06 eV, as a mean over polarisations. That is summed over the 3 transitions within about 0.03 eV of the lowest. The first transition at that point whose mean Kane energy is 1 eV or more lies 1.49 eV higher.", "Direct absorption that is under 1 per μm, but can still matter in a thick piece, begins at the least direct gap of 7.37 eV.", "Some polarisation reaches 1 per μm at 7.91 eV, and at 8.36 eV all of them do, a spread of 0.45 eV. The first polarisation lies nearly perpendicular to the bc plane and the last at 14° from c, 84° apart.", "Up to 14 eV, the mean ε₂, smoothed by 0.1 eV, has a peak of 2.7 at 11.7 eV."]}, "run_times": {"this_property": ["HSE06 single point with band energies (56 atoms, 8 k-points, bands at 5 k-points): 32 s on 32 vCPUs (AMD EPYC).", "r²SCAN single point with independent-particle optics (56 atoms, 36 k-points, 333 bands, k·p interpolation between the k-points): 76 s on 16 vCPUs (AMD EPYC).", "r²SCAN single point with independent-particle optics (56 atoms, 36 k-points, 1 k-point for the optics, 110 empty bands): 46 s on 16 vCPUs (AMD EPYC).", "Together these used 50 vCPU-minutes."]}}